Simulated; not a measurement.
{"formula": "Tl5Br2Cl3", "space_group": "C2/m", "property": "effective masses", "method": {"name": "r²SCAN+rVV10 without spin–orbit coupling or phonons, as the bare bands' conductivity masses, averaged over each edge's carriers at 300 K", "program": "The DFT code and BoltzTraP2 26.3.1", "known_error": "Without spin–orbit coupling, masses in compounds of Tl, Pb, Bi, Po or At can be far off, and in our tests on two lead chalcogenides were about four times the measured ones or more."}, "notes": ["A carrier's mass is the harmonic mean over directions.", "The distance to the next band is the least at one k-point, among the states within 0.1 eV of the edge.", "Spin–orbit coupling on its heavy atoms can change the masses markedly.", "Coordinates of k are in the reciprocal axes of the conventional cell.", "The remaining notes are on the crystal's structure and ground state.", "Without spin–orbit coupling, the gap in r²SCAN+rVV10 of a halide of Tl or Pb is typically about 10% too narrow.", "With spin–orbit coupling a gap in r²SCAN+rVV10 is usually too narrow, so it needn't be nearer the real one than the gap without."], "values": {"electron_mass_mₑ": 0.33, "electron_masses_by_direction_mₑ": {"at 22° from [101]": 0.3, "at 2° from [10−1]": 0.34, "along b": 0.36}, "electron_density_of_states_mass_mₑ": 0.37, "effective_density_of_conduction_states_at_300_K_per_cm3": 5.6e+18, "conduction_bottom_at": "zone-boundary point k = (0, 0, 0.5)", "distance_to_the_next_conduction_band_eV": 1.2, "hole_mass_mₑ": 0.53, "hole_masses_by_direction_mₑ": {"at 13° from c": 0.44, "at 13° from the normal to the bc plane": 0.59, "along b": 0.6}, "hole_density_of_states_mass_mₑ": 0.53, "effective_density_of_valence_states_at_300_K_per_cm3": 9.6e+18, "valence_top_at": "zone-boundary point k = (1, 0, −0.5)", "distance_to_the_next_valence_band_eV": 0.57}, "structure": {"cell": {"a": 16.414, "b": 4.39, "c": 11.535, "beta": 126.65}, "sites": [["Tl", "2a", 0, 0, 0], ["Tl", "4i", 0.0996, 0, 0.4222], ["Tl", "4i", 0.2872, 0, 0.1992], ["Br", "4i", 0.3498, 0, 0.7404], ["Cl", "2d", 0, 0.5, 0.5], ["Cl", "4i", 0.1156, 0, 0.8617]], "relaxed_in": "r²SCAN+rVV10", "starting_structure": "a calculated one from the Alexandria database"}, "ground_state": {"method": "r²SCAN+rVV10", "program": "dft", "energy_above_hull_meV_per_atom": 47, "magnetic_order": "none"}, "run_times": {"this_property": ["r²SCAN+rVV10 single point with band energies, 6 runs (10 atoms, 36 k-points): from 6 s (bands at 55 k-points) to 16 s (bands at 47 k-points) on 16 vCPUs, summing to 65 s.", "BoltzTraP2, band interpolation and Boltzmann transport (10 atoms, 3 bands, 586 irreducible k-points): 25 s on 4 vCPUs (Intel Xeon).", "Together these used 19 vCPU-minutes."]}}